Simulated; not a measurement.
{"formula": "Sr3SiO5", "space_group": "P4/ncc", "property": "orbital make-up of the electronic states", "method": {"name": "r²SCAN, with Löwdin's projections of the states", "program": "our DFT code", "known_error": "In our tests on 61 crystals, our DFT code and VASP agreed within 0.05 eV on a centre and 1 point on a share nine times in ten, but another choice of orbitals often changes a share by 10 to 60% of itself, and typically moves a centre by 0.1 eV, or by 0.3 for an early metal's d and 0.7 for a metal's p."}, "notes": ["Our DFT code projects the states on free atoms' orbitals, made orthogonal by Löwdin's method, and our own script averages over energy, so counts and shares are approximate.", "A shell's centre is the mean energy of the middle 80% of its filled states, over all its element's atoms, and its marks are the means around their 10% and 90% points. Its count includes its share of the bonds, so a formally empty shell has one too.", "What a shell has below the lowest energy that is counted, as in the 2s bands of N, O and F, is left out, so its count can be short.", "Energies are from the valence-band top, and states are counted down to −12 eV. A shell may have gaps between its marks, so its centre is a mean and needn't be a level. Weight in a distant band can pull a mark far out, and the centre too.", "The shares of the highest filled and the lowest empty state are means over any states that are degenerate with them. Those within 0.3 eV can differ, since a flatter band nearby can outweigh that state.", "The empty d shell of Sr is projected on for the shares, and not for the counts.", "The d shell of Sr is wide enough to take in part of the neighbours' states, so its weight in the filled states can be too high.", "The remaining notes are on the crystal's structure and ground state.", "The gap in r²SCAN is typically 20 to 30% too narrow, by our tests."], "caution": "Some of these results are doubtful; see the notes after them.", "structure": {"origin_choice": 2, "cell": {"a": 6.956, "c": 10.788}, "sites": [["Sr", "4c", 0.25, 0.25, 0.0088], ["Sr", "8f", 0.0614, 0.9386, 0.25], ["Si", "4b", 0.75, 0.25, 0], ["O", "4c", 0.25, 0.25, 0.2798], ["O", "16g", 0.0911, 0.6521, 0.4079]], "relaxed_in": "r²SCAN", "starting_structure": "a measured one from the Crystallography Open Database"}, "values": {"filled_shells": {"Si 3p": {"electrons_per_atom": 0.9, "centre_eV": -4.37, "lower_mark_eV": -4.6, "upper_mark_eV": -3.4}, "O 2p": {"electrons_per_atom": 5.3, "centre_eV": -2.36, "lower_mark_eV": -4.8, "upper_mark_eV": -0.5}}, "shares_within_0.3_eV_of_the_valence_band_top_percent": {"O 2p": 90, "Sr 4d": 6, "the rest": 4}, "shares_within_0.3_eV_of_the_conduction_band_bottom_percent": {"Sr 4d": 11, "O 2p": 4, "the rest": 85}, "shares_of_the_highest_filled_state_percent": {"O 2p": 92, "Sr 4d": 5, "the rest": 3}, "shares_of_the_lowest_empty_state_percent": {"Sr 4d": 7, "O 2p": 2, "the rest": 92}}, "ground_state": {"method": "r²SCAN", "program": "our DFT code", "energy_above_hull_meV_per_atom": 6, "magnetic_order": "none"}, "notes_on_the_results": {"notes": ["The rest of the states lies in shells that aren't named, such as most elements' outer s, or in no orbital, as between the atoms. At the conduction-band bottom it is so large that the named shells are a poor description. Most metals' empty p shells aren't projected on, so their neighbours' counts and shares take in part of that weight.", "The remaining notes are on the crystal's structure and ground state.", "Learned potentials relaxed some other structures of this formula and put them higher, and DFT didn't calculate them, so one may still be lower."]}, "run_times": {"this_property": ["Our DFT code, r²SCAN single point with density of states, 2 runs (36 atoms, 48 k-points, 384-point k-mesh for the density of states): 52 to 77 s each on 16 vCPUs (Intel Xeon).", "Of these, the runs added for the analysis of the shells used 14 vCPU-minutes.", "Of these, the runs added for the analysis of the band edges used 21 vCPU-minutes."]}}